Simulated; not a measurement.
{"material": "β-Al₀.₇₅Ga₁.₂₅O₃/β-Al₁.₂₅Ga₀.₇₅O₃ on β-Al₁.₂₅Ga₀.₇₅O₃(−201)", "family": "junctions of β-Ga₂O₃'s alloys", "design": {"substrate": "beta-Al1.25Ga0.75O3", "face": "-201", "first": "beta-Al0.75Ga1.25O3", "second": "beta-Al1.25Ga0.75O3"}, "junction": "β-Al₀.₇₅Ga₁.₂₅O₃/β-Al₁.₂₅Ga₀.₇₅O₃ on β-Al₁.₂₅Ga₀.₇₅O₃(−201)", "structure": "β-gallia", "substrate": "β-Al₁.₂₅Ga₀.₇₅O₃", "face": "(−201)", "method": {"program": "dft", "version": "0.2.0 for most permittivities and relaxations of superlattices", "settings": "PAW at 520 eV. Each layer is relaxed in r²SCAN as a strained bulk crystal. Its band edges are those of a dielectric-dependent hybrid, which is PBE0 with its share of exact exchange set once to the inverse of the layer's electronic permittivity in r²SCAN. r²SCAN adds the shifts from a finer k-mesh and from spin–orbit coupling. The potentials at the atoms of an r²SCAN superlattice line up the two layers, whose middles are held while the interfaces relax, and the barriers are the mean of its two interfaces'."}, "check_against_measurements": {"summary": "The barrier for electrons was compared with 10 measured junctions of β-(Al,Ga)₂O₃ on β-Ga₂O₃ (Bhuiyan et al., 2020, 2021 and 2023; Wakabayashi et al., 2018), each a valence offset from photoemission plus measured gaps, with up to 52% Al, which was rounded to eighths. Its mean error was 0.07 eV in a value and 0.12 eV in a change between two junctions, but nine of the ten come from one laboratory and are uncertain by 0.15 to 0.2 eV, and four are on (100), which isn't offered here since its calculated value depends by up to 0.2 eV on where the alloy's cell is cut. The barrier for holes, on which the type of alignment rests, failed its check, and the face's effect, alloys with In or more Al, other substrates and the gaps are unchecked.", "properties": {"barrier for electrons": {"bar": "met", "least_change_taken_as_resolved": "0.2 eV"}}, "failed": {"barrier for holes": "an error in a change of 0.133 eV, against a bar of 0.06 and 0.125 for predicting no change"}}, "warnings": "An alloy is one small ordered cell, the interfaces are undoped, and the atoms don't vibrate. Whether a layer could be grown, or would relax its strain, separate or take another structure, is untested.", "definitions": "The barrier for electrons is the second layer's conduction edge less the first's, and that for holes is the first's valence edge less the second's. Of the four methods, the last is the result, and the only one that the check against measurements speaks of. The substrate only sets the lattice in the plane. Strain is positive under tension, against a lattice that in an alloy is interpolated linearly between calculated ones.", "barriers_from_the_first_layer_into_the_second_eV": {"r²SCAN": {"electrons": 0.449, "holes": 0.017}, "HSE06": {"electrons": 0.421, "holes": 0.032}, "dielectric-dependent hybrid": {"electrons": 0.488, "holes": 0.161}, "that hybrid with spin–orbit coupling": {"electrons": 0.488, "holes": 0.161}}, "calculated_alignment": "straddling (type I)", "layers": [{"material": "β-Al₀.₇₅Ga₁.₂₅O₃", "is_an_ordered_model_of_an_alloy": true, "strains_along_the_cell_vectors_in_the_plane_percent": [-0.95, -1.1], "principal_strains_in_the_plane_percent": [-1.1, -0.95], "strain_along_the_growth_percent": 0.61, "mean_bonds_A": {"Al–O": 1.925, "Ga–O": 1.978, "Ga–O in tetrahedra": 1.838}, "electronic_permittivity_r2scan": 3.44, "share_of_exact_exchange": 0.291, "orbitals_of_the_edges_r2scan": {"valence": {"O 2p": 0.981, "Ga 4p": 0.007}, "conduction": {"O 2s": 0.31, "O 2p": 0.053, "Al 3s": 0.126, "Ga 4s": 0.494, "Ga 4p": 0.014}}, "gap_eV": {"r²SCAN": 3.739, "HSE06": 4.89, "dielectric-dependent hybrid": 6.055, "that hybrid with spin–orbit coupling": 6.055}, "structure_before_relaxing_A": {"symbols": ["O", "O", "O", "O", "O", "O", "O", "O", "O", "O", "O", "O", "Al", "Al", "Al", "Ga", "Ga", "Ga", "Ga", "Ga"], "cell": [[14.392992, 0.0, 0.0], [0.0, 2.958, 0.0], [3.406278, 0.0, 4.661679]], "positions": [[3.22915, 0.0, 1.011584], [10.425646, 1.479, 1.011584], [12.76753, 0.0, 1.025569], [5.571034, 1.479, 1.025569], [8.041588, 0.0, 1.235345], [15.238084, 1.479, 1.235345], [9.757682, 0.0, 3.426334], [2.561186, 1.479, 3.426334], [5.031741, 0.0, 3.636109], [12.228237, 1.479, 3.636109], [14.57012, 0.0, 3.650094], [7.373624, 1.479, 3.650094], [4.914055, 0.0, 0.02797], [12.110551, 1.479, 0.02797], [12.885215, 0.0, 4.633708], [5.688719, 1.479, 4.633708], [14.40904, 0.0, 1.794746], [7.212544, 1.479, 1.794746], [3.39023, 0.0, 2.866932], [10.586726, 1.479, 2.866932]]}, "structure_after_relaxing_A": {"symbols": ["O", "O", "O", "O", "O", "O", "O", "O", "O", "O", "O", "O", "Al", "Al", "Al", "Ga", "Ga", "Ga", "Ga", "Ga"], "cell": [[14.392992, 0.0, 0.0], [0.0, 2.958, 0.0], [3.372968, 0.0, 4.661105]], "positions": [[3.271635, 0.0, 0.997522], [10.420566, 1.479, 0.985506], [12.707329, -0.0, 0.996956], [5.573915, 1.479, 0.971181], [8.090338, 0.0, 1.192905], [15.219114, 1.479, 1.242822], [9.716857, -0.0, 3.454105], [2.468246, 1.479, 3.474668], [5.01209, 0.0, 3.600297], [12.240905, 1.479, 3.667287], [14.525877, -0.0, 3.696223], [7.4012, 1.479, 3.658643], [4.938797, 0.0, 0.001241], [12.076701, 1.479, 0.01678], [12.864215, -0.0, 4.661259], [5.656858, 1.479, 4.648018], [14.326084, -0.0, 1.840536], [7.201384, 1.479, 1.801299], [3.345833, -0.0, 2.855039], [10.601657, 1.479, 2.848762]]}}, {"material": "β-Al₁.₂₅Ga₀.₇₅O₃", "is_an_ordered_model_of_an_alloy": true, "strains_along_the_cell_vectors_in_the_plane_percent": [0.0, 0.0], "principal_strains_in_the_plane_percent": [0.0, 0.0], "strain_along_the_growth_percent": -0.06, "mean_bonds_A": {"Al–O": 1.931, "Al–O in tetrahedra": 1.783, "Ga–O in tetrahedra": 1.837}, "electronic_permittivity_r2scan": 3.25, "share_of_exact_exchange": 0.308, "orbitals_of_the_edges_r2scan": {"valence": {"O 2p": 0.98, "Al 3p": 0.006, "Ga 4p": 0.006}, "conduction": {"O 2s": 0.308, "O 2p": 0.065, "Al 3s": 0.234, "Al 3p": 0.005, "Ga 4s": 0.379, "Ga 4p": 0.009}}, "gap_eV": {"r²SCAN": 4.205, "HSE06": 5.343, "dielectric-dependent hybrid": 6.704, "that hybrid with spin–orbit coupling": 6.704}, "structure_before_relaxing_A": {"symbols": ["O", "O", "O", "O", "O", "O", "O", "O", "O", "O", "O", "O", "Al", "Al", "Al", "Al", "Al", "Ga", "Ga", "Ga"], "cell": [[14.392992, 0.0, 0.0], [0.0, 2.958, 0.0], [3.356877, 0.0, 4.594288]], "positions": [[3.21843, 0.0, 0.99696], [10.414926, 1.479, 0.99696], [12.756661, 0.0, 1.010743], [5.560165, 1.479, 1.010743], [8.028497, 0.0, 1.217486], [15.224993, 1.479, 1.217486], [9.721372, 0.0, 3.376801], [2.524876, 1.479, 3.376801], [4.993208, 0.0, 3.583544], [12.189704, 1.479, 3.583544], [14.531439, 0.0, 3.597327], [7.334943, 1.479, 3.597327], [4.913759, 0.0, 0.027566], [12.110255, 1.479, 0.027566], [12.83611, 0.0, 4.566722], [5.639614, 1.479, 4.566722], [14.390021, 0.0, 1.768801], [7.193524, 1.479, 1.768801], [3.359848, 0.0, 2.825487], [10.556345, 1.479, 2.825487]]}, "structure_after_relaxing_A": {"symbols": ["O", "O", "O", "O", "O", "O", "O", "O", "O", "O", "O", "O", "Al", "Al", "Al", "Al", "Al", "Ga", "Ga", "Ga"], "cell": [[14.392992, 0.0, 0.0], [0.0, 2.958, 0.0], [3.371488, 0.0, 4.591321]], "positions": [[3.213104, 0.0, 0.978586], [10.453659, 1.479, 0.957047], [12.804857, 0.0, 0.971766], [5.528813, 1.479, 0.986567], [8.090996, 0.0, 1.1694], [15.208325, 1.479, 1.220449], [9.678705, -0.0, 3.413154], [2.48955, 1.479, 3.399116], [5.014327, -0.0, 3.645226], [12.228328, 1.479, 3.604377], [14.536951, 0.0, 3.568071], [7.32262, 1.479, 3.627262], [4.88252, 0.0, 0.008225], [12.11879, 1.479, 0.01026], [12.887188, 0.0, 4.5588], [5.641974, 1.479, 4.615317], [14.390964, 0.0, 1.763645], [7.18686, 1.479, 1.763884], [3.386939, 0.0, 2.830987], [10.579333, 1.479, 2.821074]]}}], "superlattice": {"thicknesses_A": {"β-Al₀.₇₅Ga₁.₂₅O₃": 14.0, "β-Al₁.₂₅Ga₀.₇₅O₃": 13.8}, "atoms_held": [1, 4, 7, 10, 13, 16, 19, 22, 25, 28, 31, 34, 37, 40, 43, 46, 49, 52, 55, 58, 61, 64, 67, 70, 73, 76, 79, 82, 85, 88, 91, 94, 97, 100, 103, 106, 109, 112, 115, 118], "structure_before_relaxing_A": {"symbols": ["O", "O", "O", "O", "O", "O", "O", "O", "O", "O", "O", "O", "O", "O", "O", "O", "O", "O", "O", "O", "O", "O", "O", "O", "O", "O", "O", "O", "O", "O", "O", "O", "O", "O", "O", "O", "Al", "Al", "Al", "Al", "Al", "Al", "Al", "Al", "Al", "Ga", "Ga", "Ga", "Ga", "Ga", "Ga", "Ga", "Ga", "Ga", "Ga", "Ga", "Ga", "Ga", "Ga", "Ga", "O", "O", "O", "O", "O", "O", "O", "O", "O", "O", "O", "O", "O", "O", "O", "O", "O", "O", "O", "O", "O", "O", "O", "O", "O", "O", "O", "O", "O", "O", "O", "O", "O", "O", "O", "O", "Al", "Al", "Al", "Al", "Al", "Al", "Al", "Al", "Al", "Al", "Al", "Al", "Al", "Al", "Al", "Ga", "Ga", "Ga", "Ga", "Ga", "Ga", "Ga", "Ga", "Ga"], "cell": [[14.392992, 0.0, 0.0], [0.0, 2.958, 0.0], [5.840376, 0.0, 27.757278]], "positions": [[3.271635, 0.0, 0.997522], [6.644603, 0.0, 5.658627], [10.017571, 0.0, 10.319732], [10.420566, 1.479, 0.985506], [13.793534, 1.479, 5.646611], [2.77351, 1.479, 10.307716], [12.707329, 0.0, 0.996956], [1.687305, 0.0, 5.658061], [5.060273, 0.0, 10.319166], [5.573915, 1.479, 0.971181], [8.946883, 1.479, 5.632286], [12.319851, 1.479, 10.293391], [8.090338, 0.0, 1.192905], [11.463306, 0.0, 5.85401], [14.836274, 0.0, 10.515115], [0.826122, 1.479, 1.242822], [4.19909, 1.479, 5.903927], [7.572058, 1.479, 10.565032], [9.716857, 0.0, 3.454105], [13.089825, 0.0, 8.11521], [16.462793, 0.0, 12.776315], [2.468246, 1.479, 3.474668], [5.841214, 1.479, 8.135773], [9.214182, 1.479, 12.796878], [5.01209, 0.0, 3.600297], [8.385058, 0.0, 8.261402], [11.758026, 0.0, 12.922507], [12.240905, 1.479, 3.667287], [15.613873, 1.479, 8.328392], [4.593849, 1.479, 12.989497], [14.525877, 0.0, 3.696223], [3.505853, 0.0, 8.357328], [6.878821, 0.0, 13.018433], [7.4012, 1.479, 3.658643], [10.774168, 1.479, 8.319748], [14.147136, 1.479, 12.980853], [4.938797, 0.0, 0.001241], [8.311765, 0.0, 4.662346], [11.684733, 0.0, 9.323451], [12.076701, 1.479, 0.01678], [1.056677, 1.479, 4.677885], [4.429645, 1.479, 9.33899], [12.864215, 0.0, 4.661259], [16.237183, 0.0, 9.322364], [5.217159, 0.0, 13.983469], [5.656858, 1.479, 4.648018], [9.029826, 1.479, 9.309123], [12.402794, 1.479, 13.970228], [14.326084, 0.0, 1.840536], [3.30606, 0.0, 6.501641], [6.679028, 0.0, 11.162746], [7.201384, 1.479, 1.801299], [10.574352, 1.479, 6.462404], [13.94732, 1.479, 11.123509], [3.345833, 0.0, 2.855039], [6.718801, 0.0, 7.516144], [10.091769, 0.0, 12.177249], [10.601657, 1.479, 2.848762], [13.974625, 1.479, 7.509867], [2.954601, 1.479, 12.170972], [13.332008, 0.0, 14.961901], [16.703496, 0.0, 19.553222], [5.681992, 0.0, 24.144543], [6.179571, 1.479, 14.940362], [9.551059, 1.479, 19.531683], [12.922547, 1.479, 24.123004], [8.530769, 0.0, 14.955081], [11.902257, 0.0, 19.546402], [15.273745, 0.0, 24.137723], [15.647717, 1.479, 14.969882], [4.626213, 1.479, 19.561203], [7.997701, 1.479, 24.152524], [3.816908, 0.0, 15.152715], [7.188396, 0.0, 19.744036], [10.559884, 0.0, 24.335357], [10.934237, 1.479, 15.203764], [14.305725, 1.479, 19.795085], [17.677213, 1.479, 24.386406], [5.404617, 0.0, 17.396469], [8.776105, 0.0, 21.98779], [12.147593, 0.0, 26.579111], [12.608454, 1.479, 17.382431], [15.979942, 1.479, 21.973752], [19.35143, 1.479, 26.565073], [15.133231, 0.0, 17.628541], [18.504719, 0.0, 22.219862], [7.483215, 0.0, 26.811183], [7.95424, 1.479, 17.587692], [11.325728, 1.479, 22.179013], [14.697216, 1.479, 26.770334], [10.262863, 0.0, 17.551386], [13.634351, 0.0, 22.142707], [17.005839, 0.0, 26.734028], [17.441524, 1.479, 17.610577], [6.42002, 1.479, 22.201898], [9.791508, 1.479, 26.793219], [15.001424, 0.0, 13.99154], [3.97992, 0.0, 18.582861], [7.351408, 0.0, 23.174182], [7.844702, 1.479, 13.993575], [11.21619, 1.479, 18.584896], [14.587678, 1.479, 23.176217], [8.6131, 0.0, 18.542115], [11.984588, 0.0, 23.133436], [15.356076, 0.0, 27.724757], [15.760878, 1.479, 18.598632], [19.132366, 1.479, 23.189953], [2.270486, 1.479, 0.023996], [10.116876, 0.0, 15.74696], [13.488364, 0.0, 20.338281], [16.859852, 0.0, 24.929602], [17.305764, 1.479, 15.747199], [6.28426, 1.479, 20.33852], [9.655748, 1.479, 24.929841], [13.505843, 0.0, 16.814302], [16.877331, 0.0, 21.405623], [5.855827, 0.0, 25.996944], [6.305245, 1.479, 16.804389], [9.676733, 1.479, 21.39571], [13.048221, 1.479, 25.987031]]}, "structure_after_relaxing_A": {"symbols": ["O", "O", "O", "O", "O", "O", "O", "O", "O", "O", "O", "O", "O", "O", "O", "O", "O", "O", "O", "O", "O", "O", "O", "O", "O", "O", "O", "O", "O", "O", "O", "O", "O", "O", "O", "O", "Al", "Al", "Al", "Al", "Al", "Al", "Al", "Al", "Al", "Ga", "Ga", "Ga", "Ga", "Ga", "Ga", "Ga", "Ga", "Ga", "Ga", "Ga", "Ga", "Ga", "Ga", "Ga", "O", "O", "O", "O", "O", "O", "O", "O", "O", "O", "O", "O", "O", "O", "O", "O", "O", "O", "O", "O", "O", "O", "O", "O", "O", "O", "O", "O", "O", "O", "O", "O", "O", "O", "O", "O", "Al", "Al", "Al", "Al", "Al", "Al", "Al", "Al", "Al", "Al", "Al", "Al", "Al", "Al", "Al", "Ga", "Ga", "Ga", "Ga", "Ga", "Ga", "Ga", "Ga", "Ga"], "cell": [[14.392992, 0.0, 0.0], [0.0, 2.958, 0.0], [5.840376, 0.0, 27.757278]], "positions": [[3.226022, -0.0, 1.000904], [6.644603, 0.0, 5.658627], [10.017746, -0.0, 10.311221], [10.433701, 1.479, 0.966792], [13.793534, 1.479, 5.646611], [2.773959, 1.479, 10.306755], [12.723853, 0.0, 0.983108], [1.687305, 0.0, 5.658061], [5.0614, 0.0, 10.322082], [5.552893, 1.479, 0.997744], [8.946883, 1.479, 5.632286], [12.314658, 1.479, 10.291241], [8.090334, -0.0, 1.188869], [11.463306, 0.0, 5.85401], [14.836569, -0.0, 10.511541], [0.874836, 1.479, 1.220808], [4.19909, 1.479, 5.903927], [7.569, 1.479, 10.558539], [9.715699, -0.0, 3.443707], [13.089825, 0.0, 8.11521], [16.467032, 0.0, 12.774184], [2.47016, 1.479, 3.482141], [5.841214, 1.479, 8.135773], [9.213275, 1.479, 12.772056], [5.009505, -0.0, 3.601153], [8.385058, 0.0, 8.261402], [11.745333, -0.0, 12.928272], [12.23646, 1.479, 3.6662], [15.613873, 1.479, 8.328392], [4.603732, 1.479, 12.980826], [14.527155, -0.0, 3.681892], [3.505853, 0.0, 8.357328], [6.894993, 0.0, 13.021167], [7.400808, 1.479, 3.658541], [10.774168, 1.479, 8.319748], [14.13841, 1.479, 12.96568], [4.903249, -0.0, 0.036498], [8.311765, 0.0, 4.662346], [11.681827, -0.0, 9.317239], [12.083604, 1.479, -0.001181], [1.056677, 1.479, 4.677885], [4.432073, 1.479, 9.339282], [12.863029, -0.0, 4.653069], [16.237183, 0.0, 9.322364], [5.235305, 0.0, 13.967946], [5.656279, 1.479, 4.647688], [9.029826, 1.479, 9.309123], [12.379104, 1.479, 13.976834], [14.357417, 0.0, 1.814868], [3.30606, 0.0, 6.501641], [6.683323, 0.0, 11.166177], [7.201337, 1.479, 1.800717], [10.574352, 1.479, 6.462404], [13.94389, 1.479, 11.111886], [3.341875, -0.0, 2.85932], [6.718801, 0.0, 7.516144], [10.088975, -0.0, 12.163812], [10.602966, 1.479, 2.838073], [13.974625, 1.479, 7.509867], [2.960761, 1.479, 12.166469], [13.380309, 0.0, 14.956234], [16.703496, 0.0, 19.553222], [5.682375, 0.0, 24.153667], [6.166536, 1.479, 14.959349], [9.551059, 1.479, 19.531683], [12.922378, 1.479, 24.123806], [8.512867, -0.0, 14.971483], [11.902257, 0.0, 19.546402], [15.273356, -0.0, 24.135327], [15.670637, 1.479, 14.942705], [4.626213, 1.479, 19.561203], [8.002991, 1.479, 24.155047], [3.81872, 0.0, 15.156527], [7.188396, 0.0, 19.744036], [10.559374, 0.0, 24.338192], [10.883121, 1.479, 15.225301], [14.305725, 1.479, 19.795085], [17.678689, 1.479, 24.391538], [5.405666, 0.0, 17.406823], [8.776105, 0.0, 21.98779], [12.147008, 0.0, 26.581248], [12.605464, 1.479, 17.372668], [15.979942, 1.479, 21.973752], [19.355328, 1.479, 26.59257], [15.134526, 0.0, 17.627963], [18.504719, 0.0, 22.219862], [7.499533, 0.0, 26.807022], [7.958333, 1.479, 17.589982], [11.325728, 1.479, 22.179013], [14.690383, 1.479, 26.778313], [10.261348, 0.0, 17.565311], [13.634351, 0.0, 22.142707], [16.99364, -0.0, 26.732577], [17.44172, 1.479, 17.610362], [6.42002, 1.479, 22.201898], [9.803685, 1.479, 26.807909], [15.039617, 0.0, 13.954423], [3.97992, 0.0, 18.582861], [7.354594, 0.0, 23.180425], [7.839073, 1.479, 14.01194], [11.21619, 1.479, 18.584896], [14.585568, 1.479, 23.175881], [8.613944, 0.0, 18.550794], [11.984588, 0.0, 23.133436], [15.33927, -0.0, 27.741681], [15.761551, 1.479, 18.598677], [19.132366, 1.479, 23.189953], [2.295932, 1.479, 0.019459], [10.086446, -0.0, 15.771039], [13.488364, 0.0, 20.338281], [16.856277, -0.0, 24.928053], [17.307627, 1.479, 15.747026], [6.28426, 1.479, 20.33852], [9.659981, 1.479, 24.941794], [13.509418, 0.0, 16.809557], [16.877331, 0.0, 21.405623], [5.860774, 0.0, 26.011212], [6.304532, 1.479, 16.815841], [9.676733, 1.479, 21.39571], [13.044668, 1.479, 25.990898]]}}, "run_times": ["r²SCAN relaxation of a strained layer in the DFT code, 2 runs (20 atoms): 39 to 46 s each on 16 vCPUs (AMD EPYC, Intel Xeon).", "r²SCAN bands and permittivity of a strained layer in the DFT code, 2 runs (20 atoms): 48 to 59 s each on 16 vCPUs (AMD EPYC).", "r²SCAN, HSE06, dielectric-dependent hybrid and spin–orbit levels of a strained layer in the DFT code, 2 runs (20 atoms): 40 to 53 s each on 16 vCPUs (AMD EPYC, Intel Xeon).", "r²SCAN relaxation of the superlattice (120 atoms): 65 s on 16 vCPUs (AMD EPYC)."]}